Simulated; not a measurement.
{"property": "hyperfine couplings of a paramagnetic defect, as ESR and ENDOR would see them", "host": "silicon", "formula": "Si", "defect": "B on a site of Si next to a vacancy of Si", "symbol": "B_Si–v_Si", "charge": 0, "spin_S": "1/2", "method": "Every coupling is calculated by DFT, and not measured, in the plane-wave PAW program VASP 6.6.1 (a patched build), with the tensors as in Szász, Hornos, Marsman and Gali (Phys. Rev. B 88, 075202). Each is under its method's name: the screened hybrid HSE06; DD-PBE0, an unscreened hybrid with a share of 1/ε∞ = 0.089 of exact exchange (with ε∞ from HSE06 in our DFT code); the meta-GGA r²SCAN; or the GGA PBEsol. With less exact exchange a trapped carrier tends to spread further. The cell has 216 sites, on r²SCAN's lattice from our DFT code, with the Γ point alone, a cutoff of 400 eV and the PAW files B and Si_GW. The starting structure and the spin came from an earlier search over sites, shapes and spins, in r²SCAN and HSE06 in our DFT code. HSE06 relaxed it at that spin, aiming at forces under 0.05 eV/Å. Each method was then made self-consistent at that one structure and spin, from HSE06's orbitals. To show the one k-point's error, which is probably smaller in the hybrids, PBEsol was also run on a 2×2×2 Monkhorst–Pack mesh. The contact term includes VASP's perturbative term for the core's polarisation at B, which VASP finds with a GGA's potential in every method. It leaves out the frozen core's polarisation at Si. The calculation is scalar-relativistic, with no spin–orbit coupling, and so has no g shift and no orbital term. It has no vibrations either. Nuclear spins, moments and abundances are from EasySpin's table, after Stone (IAEA INDC(NDS)-0658 and 0650).", "lab_check": "For nuclei other than transition-metal guests' own, the method passed its check against 73 measured couplings of 45 centres: HSE06's median error in a coupling's size was 7%, with 65 within 30%. DD-PBE0's was 7%, r²SCAN's 10% and PBEsol's 19%. HSE06's median error in 16 measured quadrupole couplings' sizes was 8%, and 58 of 71 centres had the point group of their source's model. Signs weren't checked, and many of the measured values were read from abstracts or from others' tables. Another 8 measured centres have no finished calculation.", "known_error": "In tests in HSE06 on a few centres, the largest coupling of the atom with the most spin changed by up to 7% in a cell twice as large (5 centres, in SiC, AlN, Si₃N₄ and HfO₂), by up to 3% with a higher cutoff and finer grids (9 centres), and by under 1% when relaxed further (10). In the first two of those tests, weaker couplings changed by up to 11% and 6%. All of those were at the Γ point. For five more centres in smaller cells of InGaZnO₄, In₂O₃ and ZnO, three of them at a mean-value point, the higher cutoff and finer grids changed none by over 4%. In narrower gaps the spin reaches further, and the errors are larger: for Se⁺ in Si, in PBEsol, 512 sites on a mesh changed the nearest Si's coupling by about 20%, and a weaker one by over a factor of two. Each PAW file was tested on a few small radicals or free ions, against all-electron X2C in PySCF in the same functional, with the coupling's operator by our own code. Each isotope below has VASP's error in a for the worst test with s-like spin, and for the worst with pure p or d spin, whose a comes from polarisation alone, where there was such a test. Those errors are percentages of the all-electron HSE06 value, and a positive one lies on the side away from zero. With p or d spin, much of r²SCAN's and PBEsol's difference from HSE06 in a is this error in the core's treatment, so b and the atoms' spins compare the functionals more fairly. The field gradients weren't tested in that way. Quadrupole couplings of B, Zn, Ga, Ge and In may be somewhat off. Searching 61 defects again, with three times the random moves, found a lower state at 7 of their 183 stable charges (4%).", "definitions": "Couplings are for H = S·A·I, with the state's whole spin S, and include the sign of the isotope's magnetic moment. The isotropic part a is the contact term. The axial part b is half of the dipolar principal value of largest size, so an axial tensor has a + 2b along its axis and a − b across it. At g = 2, 28.0 MHz splits a line by 1 mT. Vzz is the electric field gradient's principal value of largest size, and η is |Vxx − Vyy|/|Vzz|. In the methods other than HSE06, b and Vzz are from the principal values whose axes lie nearest to HSE06's. An atom's spin is the net spin, in electrons, of all the space that is nearer to it than to any other atom, so a vacancy's is shared among its neighbours. The parts by angular momentum are those within its PAW sphere, which misses much of a diffuse orbital and can take in some of a neighbour's. Places are in Å from the defect's middle. They and the axes are in the Cartesian frame of the primitive cell below. A small v is a vacancy.", "structure_in_HSE06": {"in_words": "One B lies 0.56 Å from a 4-fold site of Si, with 3 Si at 2.03 to 2.04 Å. A 4-fold site of Si is empty, 2.92 Å from the B.", "atoms_as_element_x_y_z_spin": ["B 0.84 -0.84 -0.84 0.00", "Si -1.92 2.20 -0.22 0.04", "Si -0.68 -1.80 -1.79 0.00", "Si 0.22 2.20 1.92 0.04", "Si 1.78 -1.80 0.69 0.00", "Si 1.79 0.69 -1.79 0.00", "Si -2.25 -0.53 2.24 0.54"]}, "spin_on_all_atoms_by_element": {"HSE06": {"B": 0.01, "Si": 1.0}, "DD-PBE0": {"B": 0.01, "Si": 0.99}, "r²SCAN": {"B": 0.01, "Si": 0.99}, "PBEsol": {"B": 0.02, "Si": 0.98}, "PBEsol on the mesh": {"B": 0.01, "Si": 0.98}}, "isotopes": {"¹¹B": {"I": "3/2", "γ/2π_MHz/T": 13.663, "Q_barn": 0.04059, "natural_abundance_percent": 80.1, "tests_on_radicals": {"with s-like spin": {"all_electron_a_in_HSE06_MHz": 375, "VASP's_error_percent": {"HSE06": 1, "r²SCAN": 2, "PBEsol": 4}}, "with pure p spin": {"all_electron_a_in_HSE06_MHz": -22.0, "VASP's_error_percent": {"HSE06": 99, "r²SCAN": -81, "PBEsol": 5}}, "VASP's_error_in_b_in_HSE06_percent": 2}}, "²⁹Si": {"I": "1/2", "γ/2π_MHz/T": -8.465, "natural_abundance_percent": 4.6832, "tests_on_radicals": {"with s-like spin": {"all_electron_a_in_HSE06_MHz": -416, "VASP's_error_percent": {"HSE06": 1, "r²SCAN": -5, "PBEsol": 2}}, "with pure p spin": {"all_electron_a_in_HSE06_MHz": -145, "VASP's_error_percent": {"HSE06": 3, "r²SCAN": -15, "PBEsol": 8}}, "VASP's_error_in_b_in_HSE06_percent": -1}}}, "about_the_shells": "No symmetry was imposed on the runs. The approximate point group has those of the crystal's operations that keep the nearby atoms within 0.07 Å (0.2 Å in a flexible network, if its bonds match), and the main spins and their couplings within 15%, in HSE06 or on a mesh if one was run. Spins and tensors are averaged over it, since the supercell and its k-point often have less symmetry than the defect. Where they split like nuclei by more than that, the group found is too low. A shell is the nuclei of one element that lie about as far from the defect's middle and whose principal values match within about 5% of the largest, by symmetry or by chance. Its values are their mean, and its place, neighbours and axis are those of one of them. Only the defect's own atoms, those with the most spin and the most strongly coupled are given, and none that lies nearly as close to the defect's image in the next cell. The values are for one frozen structure, whose spin can be gathered on fewer atoms than ESR finds. A real centre that hops or tunnels between like distortions shows their average, and one on another of the host's sites may differ.", "approximate_point_group": "Cs", "shells": [{"nucleus": "¹¹B", "count": 1, "role": "the defect's own", "place_Å": "0.84 -0.84 -0.84", "from_the_nearest_atom_with_the_most_spin_Å": 4.37, "neighbours": "3 Si at 2.03 to 2.04 Å", "spin_on_each_atom": {"HSE06": 0.005, "DD-PBE0": 0.007, "r²SCAN": 0.006, "PBEsol": 0.017, "PBEsol on the mesh": 0.015}, "spin_in_its_sphere_in_HSE06": {"p": 0.002}, "isotropic_a_MHz": {"HSE06": 0.75, "DD-PBE0": 0.87, "r²SCAN": 1.39, "PBEsol": 1.99, "PBEsol on the mesh": 1.63}, "core's_part_of_a_in_HSE06_MHz": -0.36, "axial_b_MHz": {"HSE06": 0.57, "DD-PBE0": 0.78, "r²SCAN": 0.86, "PBEsol": 1.18, "PBEsol on the mesh": 0.82}, "principal_values_in_HSE06_MHz": [1.89, 0.26, 0.1], "axis_of_b_in_HSE06": "-0.03 1.00 0.03", "quadrupole_coupling_eQVzz/h_MHz": {"HSE06": 4.33, "DD-PBE0": 3.97, "r²SCAN": 4.03, "PBEsol": 3.51, "PBEsol on the mesh": 3.68}, "η_in_HSE06": 0.0}, {"nucleus": "²⁹Si", "count": 1, "role": "the one with the most spin in HSE06", "place_Å": "-2.25 -0.53 2.24", "neighbours": "3 Si at 2.34 Å", "spin_on_each_atom": {"HSE06": 0.538, "DD-PBE0": 0.482, "r²SCAN": 0.521, "PBEsol": 0.377, "PBEsol on the mesh": 0.419}, "spin_in_its_sphere_in_HSE06": {"s": 0.035, "p": 0.177, "d": -0.002}, "isotropic_a_MHz": {"HSE06": -287, "DD-PBE0": -248, "r²SCAN": -313, "PBEsol": -204, "PBEsol on the mesh": -229}, "axial_b_MHz": {"HSE06": -56.6, "DD-PBE0": -51.2, "r²SCAN": -55.2, "PBEsol": -40.0, "PBEsol on the mesh": -44.1}, "principal_values_in_HSE06_MHz": [-401, -231, -231], "axis_of_b_in_HSE06": "0.57 0.60 -0.57"}, {"nucleus": "²⁹Si", "count": 2, "place_Å": "0.22 2.20 1.92", "from_the_nearest_atom_with_the_most_spin_Å": 3.7, "neighbours": "3 Si at 2.37 to 2.47 Å", "spin_on_each_atom": {"HSE06": 0.036, "DD-PBE0": 0.039, "r²SCAN": 0.036, "PBEsol": 0.043, "PBEsol on the mesh": 0.044}, "spin_in_its_sphere_in_HSE06": {"s": 0.005, "p": 0.007, "d": 0.002}, "isotropic_a_MHz": {"HSE06": -46.1, "DD-PBE0": -48.1, "r²SCAN": -56.2, "PBEsol": -53.8, "PBEsol on the mesh": -60.8}, "axial_b_MHz": {"HSE06": -3.0, "DD-PBE0": -3.19, "r²SCAN": -3.1, "PBEsol": -3.49, "PBEsol on the mesh": -3.15}, "principal_values_in_HSE06_MHz": [-52.1, -44.1, -42.2], "axis_of_b_in_HSE06": "0.63 0.55 0.55"}, {"nucleus": "²⁹Si", "count": 2, "place_Å": "-2.21 -3.25 4.92", "from_the_nearest_atom_with_the_most_spin_Å": 3.81, "neighbours": "4 Si at 2.35 to 2.36 Å", "spin_on_each_atom": {"HSE06": 0.036, "DD-PBE0": 0.035, "r²SCAN": 0.036, "PBEsol": 0.032, "PBEsol on the mesh": 0.035}, "spin_in_its_sphere_in_HSE06": {"s": 0.003, "p": 0.013, "d": 0.001}, "isotropic_a_MHz": {"HSE06": -28.6, "DD-PBE0": -26.4, "r²SCAN": -31.0, "PBEsol": -23.5, "PBEsol on the mesh": -27.1}, "axial_b_MHz": {"HSE06": -4.56, "DD-PBE0": -4.42, "r²SCAN": -4.54, "PBEsol": -3.76, "PBEsol on the mesh": -4.05}, "principal_values_in_HSE06_MHz": [-37.8, -24.6, -23.6], "axis_of_b_in_HSE06": "0.58 0.58 -0.57"}, {"nucleus": "²⁹Si", "count": 1, "place_Å": "-4.94 -0.52 4.94", "from_the_nearest_atom_with_the_most_spin_Å": 3.81, "neighbours": "4 Si at 2.36 Å", "spin_on_each_atom": {"HSE06": 0.035, "DD-PBE0": 0.035, "r²SCAN": 0.035, "PBEsol": 0.032, "PBEsol on the mesh": 0.034}, "spin_in_its_sphere_in_HSE06": {"s": 0.003, "p": 0.013, "d": 0.001}, "isotropic_a_MHz": {"HSE06": -26.8, "DD-PBE0": -24.5, "r²SCAN": -28.9, "PBEsol on the mesh": -24.8}, "axial_b_MHz": {"HSE06": -4.47, "DD-PBE0": -4.37, "r²SCAN": -4.47, "PBEsol": -3.87, "PBEsol on the mesh": -4.1}, "principal_values_in_HSE06_MHz": [-35.8, -22.8, -21.9], "axis_of_b_in_HSE06": "0.55 0.63 -0.55"}, {"nucleus": "²⁹Si", "count": 2, "place_Å": "1.83 3.54 0.80", "from_the_nearest_atom_with_the_most_spin_Å": 5.94, "neighbours": "4 Si at 2.34 to 2.38 Å", "spin_on_each_atom": {"HSE06": 0.025, "DD-PBE0": 0.025, "r²SCAN": 0.026, "PBEsol": 0.026, "PBEsol on the mesh": 0.025}, "spin_in_its_sphere_in_HSE06": {"s": 0.002, "p": 0.01}, "isotropic_a_MHz": {"PBEsol": -17.8, "PBEsol on the mesh": -24.0}, "axial_b_MHz": {"HSE06": -3.33, "DD-PBE0": -3.45, "r²SCAN": -3.46, "PBEsol": -3.52, "PBEsol on the mesh": -3.01}, "principal_values_in_HSE06_MHz": [-25.7, -15.9, -15.5], "axis_of_b_in_HSE06": "0.62 0.62 -0.48"}, {"nucleus": "²⁹Si", "count": 2, "place_Å": "-6.29 -4.60 0.84", "from_the_nearest_atom_with_the_most_spin_Å": 5.9, "neighbours": "4 Si at 2.36 Å", "spin_on_each_atom": {"HSE06": 0.016, "DD-PBE0": 0.017, "r²SCAN": 0.017, "PBEsol": 0.017, "PBEsol on the mesh": 0.017}, "spin_in_its_sphere_in_HSE06": {"s": 0.001, "p": 0.006}, "isotropic_a_MHz": {"HSE06": -11.9, "DD-PBE0": -12.0, "r²SCAN": -13.5, "PBEsol": -13.4, "PBEsol on the mesh": -15.4}, "axial_b_MHz": {"HSE06": -2.03, "DD-PBE0": -2.08, "r²SCAN": -2.09, "PBEsol": -2.0, "PBEsol on the mesh": -1.79}, "principal_values_in_HSE06_MHz": [-16.0, -10.1, -9.7], "axis_of_b_in_HSE06": "0.62 0.62 0.49"}, {"nucleus": "²⁹Si", "count": 1, "place_Å": "-6.29 0.84 6.30", "from_the_nearest_atom_with_the_most_spin_Å": 5.89, "neighbours": "4 Si at 2.36 Å", "spin_on_each_atom": {"HSE06": 0.013, "DD-PBE0": 0.013, "r²SCAN": 0.013, "PBEsol": 0.012, "PBEsol on the mesh": 0.014}, "spin_in_its_sphere_in_HSE06": {"s": 0.001, "p": 0.004}, "isotropic_a_MHz": {"HSE06": -11.8, "DD-PBE0": -12.2, "r²SCAN": -12.8, "PBEsol": -13.7, "PBEsol on the mesh": -12.5}, "axial_b_MHz": {"HSE06": -1.59, "DD-PBE0": -1.51, "r²SCAN": -1.52, "PBEsol": -1.19, "PBEsol on the mesh": -1.47}, "principal_values_in_HSE06_MHz": [-15.0, -10.5, -10.0], "axis_of_b_in_HSE06": "0.60 -0.54 -0.60"}], "agreement_between_methods": {"about": "Each is against HSE06. The overlap is 1 − Σ|s − s′|/Σ(|s| + |s′|) over all atoms, and is 1 where their spins are the same. The counts and the mean are over the shells above that have a principal value of 5 MHz or more in HSE06, and the mean is of the changes' sizes, in the principal value whose axis lies nearest to that of HSE06's largest.", "DD-PBE0": {"overlap_of_the_atoms'_spins": 0.94, "shells_with_the_same_sign_of_a": "7 of 7", "same_strongest_shell": true, "mean_change_in_the_largest_principal_value_percent": 5}, "r²SCAN": {"overlap_of_the_atoms'_spins": 0.96, "shells_with_the_same_sign_of_a": "7 of 7", "same_strongest_shell": true, "mean_change_in_the_largest_principal_value_percent": 9}, "PBEsol": {"overlap_of_the_atoms'_spins": 0.83, "shells_with_the_same_sign_of_a": "7 of 7", "same_strongest_shell": true, "mean_change_in_the_largest_principal_value_percent": 14}}, "host_crystal": {"space_group": "Fd-3m", "primitive_cell_Å": ["0.0000 2.7221 -2.7221", "-2.7221 -2.7221 0.0000", "0.0000 2.7221 2.7221"], "supercell_matrix": [[-3, -6, -3], [-3, 0, 3], [-3, 0, -3]], "nearest_image_Å": 16.3}, "run_times": ["a rough start in PBEsol or PBEsol+U, an HSE06 relaxation, and the couplings in HSE06 and then in the three other methods, and in PBEsol on a mesh, in VASP (215 atoms): 4,057 s on 32 vCPUs (AMD EPYC)."]}